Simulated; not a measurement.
{"formula": "MnPt2Cu3", "space_group": "Fddd", "property": "magnetic ground state among collinear orders", "method": {"name": "r²SCAN", "program": "dft", "known_error": "On metals of V to Ni other than oxides and halides in our tests, it told rightly whether a magnet has a net moment or is an antiferromagnet in 82 of 96, made strong magnets' net moments 14% too large on average, and gave moments to 13 of 22 that have no magnetic order. Its competing phases and elements may have used any of our builds. Put on one zero, their energies agreed within 0.13 meV per atom in nine of ten, but about one magnetic run in fifty ended in another state."}, "notes": ["The moments are spins alone, and a site's is that within a sphere whose radius is about 0.4 of its atom's shortest bond.", "The values with spin–orbit coupling rest on a further run, with no atom moved and the spins started along c. All the others leave it out.", "Plain r²SCAN's moments in the antiferromagnetic metals that we tested were about right where the measured ones are large, but 1 to 2 μB too high where those are about 2 μB or less. Plain r²SCAN also gives moments, small or large, to many metals that have no magnetic order."], "caution": "Some of these results are doubtful; see the notes after them.", "structure": {"origin_choice": 2, "cell": {"a": 5.287, "b": 7.663, "c": 15.791}, "sites": [["Mn", "8a", 0.125, 0.125, 0.125], ["Pt", "16g", 0.125, 0.125, 0.2978], ["Cu", "8b", 0.125, 0.125, 0.625], ["Cu", "16g", 0.125, 0.125, 0.4637]], "relaxed_in": "r²SCAN", "starting_structure": "a calculated one from the Alexandria database"}, "values": {"magnetic_order": "antiferromagnetic", "kind_of_order_is_decided_in_this_method": true, "net_moment_μB_per_formula_unit": 0.0, "site_moments_μB": {"Mn": [3.88, -3.88], "Pt": [0.04, -0.04]}, "with_spin_orbit": {"sizes_of_spin_moments_μB": {"Mn": 3.87}}, "without_it_on_the_same_k_points": {"sizes_of_spin_moments_μB": {"Mn": 3.89}}, "list_of_orders": [{"order": "the ground state's order (spins opposed in half of the Mn–Mn pairs at 4.59 Å and all at 4.66 Å)", "energy_meV_per_magnetic_atom": -120}, {"order": "spins opposed in 3/4 of the Mn–Mn pairs at 4.59 Å and half at 4.66 Å", "energy_meV_per_magnetic_atom": -76}, {"order": "spins opposed in 1/4 of the Mn–Mn pairs at 4.59 Å and half at 4.66 Å", "energy_meV_per_magnetic_atom": -59}, {"order": "spins opposed in all of the Mn–Mn pairs at 4.59 Å and none at 4.66 Å", "energy_meV_per_magnetic_atom": -49}, {"order": "parallel spins", "energy_meV_per_magnetic_atom": 0}]}, "ground_state": {"method": "r²SCAN", "program": "dft", "energy_above_hull_meV_per_atom": 72}, "notes_on_the_results": {"notes": ["By their coarse meshes of k-points, the list's energies can be several meV off.", "Spins are opposed in half of the Mn–Mn pairs at 4.58 Å and in all at 4.65 Å. The spins form alternating (101) layers, 2.5 Å apart.", "This is the lowest state found from six collinear starts. The list's distances and energies, per Mn, are from rougher runs with fewer k-points, on the structure relaxed from parallel spins. With the two compared states relaxed and with the full k-points, this state lies 123 meV per Mn below parallel spins. The list leaves out further states, from −13.6 up.", "In its magnetic order, a distortion strains the crystal by up to 0.3%, which is averaged out in the structure that is given."]}}